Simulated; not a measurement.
{"subject": "InAs with Zr on 3.12% of the In sites (5.6×10²⁰ cm⁻³)", "series": ["Dopants on 3.12% of the In sites of InAs (5.6×10²⁰ cm⁻³)", "Zr on In in InAs"], "host": {"name": "InAs", "space_group": "F-43m", "conventional_vectors_ang": {"a": [6.082, 0.0, 0.0], "b": [0.0, 6.082, 0.0], "c": [0.0, 0.0, 6.082]}, "about": "Its lattice was relaxed beforehand in our DFT code, with r²SCAN+rVV10.", "conduction_edge_at": "Γ", "valence_edge_at": "Γ"}, "cell": {"about": "One neutral dopant in a periodic cell with the undoped lattice, so the dopants form an ordered array, all of them substitutional, with no pairs, clusters or compensating defects. It doesn't show whether so much can be dissolved, or how much of it would be active in a real sample. In particular, one neutral dopant can't form a negative DX centre by taking another's electron.", "formula": "In31As32Zr", "nearest_dopants_apart_ang": 12.2, "vectors_ang": [[12.165, 0.0, 0.0], [0.0, 12.165, 0.0], [0.0, 0.0, 12.165]]}, "structure": {"method": "r²SCAN in VASP 6.6.1 (our patched build), on a k-mesh of 3×3×3, through Γ, with our own optimiser. PBEsol first relaxed 6 starts with no symmetry in a cell of 64 atoms: the dopant on its site, with its neighbours moved out or in, with a bond broken in either of two ways, and shaken. r²SCAN then relaxed the lowest few there, each with the symmetry that it nearly had, and the best once more with no symmetry and a bond stretched. A form with less symmetry is taken only if it's lower by about 0.03 eV. In r²SCAN, a dopant whose valence differs from the replaced atom's began with a moment, and unless one is given lost it, or was lower without it. A hybrid's own relaxation, which wasn't run, might trap a carrier that this leaves free.", "site": "In site, beside 4 As", "point_group": "222", "keeps_the_site's_symmetry": false, "dopant's_move_ang": 0.0, "bonds_ang": ["As 2.629", "As 2.629", "As 2.629", "As 2.629"], "moment_bohr_magnetons": 0.93, "the_replaced_atom's_bonds_ang": ["As 2.634", "As 2.634", "As 2.634", "As 2.634"], "atoms_near_the_dopant_ang": ["Zr 0.000 0.000 0.000", "As 1.520 1.509 1.524", "As 1.520 -1.509 -1.524", "As -1.520 1.509 -1.524", "As -1.520 -1.509 1.524"], "other_forms": [{"energy_over_it_eV": 0.05, "site": "In site, beside 4 As", "point_group": "-43m", "keeps_the_site's_symmetry": true, "dopant's_move_ang": 0.0, "bonds_ang": ["As 2.623", "As 2.623", "As 2.623", "As 2.623"], "moment_bohr_magnetons": 0.91}], "notes": ["Another site or form lies close, and the other methods might prefer it."]}, "lattice_strain": {"no_result": "The electrons didn't settle enough for the stress."}, "bands": {"method": "Each method is a self-consistent run in VASP 6.6.1 (our patched build) on the structure above, with a Gaussian smearing of 0.08 eV and no spin–orbit coupling. Our own script unfolds its orbitals by projecting them on the host's Bloch states. A doped cell's band edge is where most of the weight of the host's edge state has gone, so the dopant's own states may lie in the gap beyond it. Where the dopant splits degenerate states, an edge or valley is the mean of those that fold onto one k-point of the cell. Changes are from the same cell with no dopant, and an edge's own shift is against the mean potential at the cores of the host's atoms beyond the dopant's neighbours. A share on an atom is that of the weight within all the atoms' spheres. Carriers count as free where over half of their orbital (or 35%, if that gives a whole number of them) lies on the host's few states nearest the edge, or nearly all on its nearest dozen, and the edge itself holds some. Two filled orbitals that share one such state evenly count as one. The plane waves reach 330 eV, with the PAW files As_GW, In_d_GW and Zr_sv. The undoped host's Fermi surface for that many carriers comes from fine k-meshes of its primitive cell, in the same method, at 0 K, and gives the rigid bands' values. The unfolded band's shift and slope at 4 pairs of k-points then give the values with the dopant, and those with the same carriers in a uniform background in its place. Those points lie away from the array's Bragg planes, on HSE06's surface for the nearest of 0.5, 1, 2 or 3 carriers in the cell. An ordered array also slows an orbital just by mixing in the host's states that it folds nearby, as a random alloy wouldn't. So the slope is divided by that which the same mixture of up to 14 of the nearest would have in the rigid bands. The Fermi level and the edges keep the array's repulsion between those states, except among nearly level ones, whose mean is taken. The optical mass is ne²/ε₀ωp², with ωp unscreened, so a measured plasma edge lies lower by about √ε∞. It has no enhancement by phonons. None of these functionals has the carriers' dynamical screening, which narrows a real doped crystal's gap, and only the hybrid has part of their exchange. The absorption edge is the lowest vertical transition that the carriers don't block, whether or not it's allowed, with no excitons or band tails. The band that holds no carriers is taken to shift as its edge does. The array folds host states near the conduction edge onto each other, and the dopant's self-consistent potential mixes them. The scattering potential is the root-mean-square matrix element between those that first become nearly level, about 1.27 eV from the edge and 0.90 Å⁻¹ apart, times the cell's volume. Where a second band is nearly level at the same wavevector, the mean includes the element with it too, which may be zero by symmetry. In the Born approximation the rate of scattering between them goes as its square. It isn't a mobility, and says nothing of scattering between other states. It's left out where the dopant mixes them strongly with further levels. Levels are from the doped cell's valence edge, and their ranges are over the k-points that were run. The dopant's own are the states with over a quarter of their weight on it, within the energies that were looked at.", "known_error": "The masses missed our check against measured plasma energies: for 10 pairs of host and dopant, HSE06's median error was 32%, and the meta-GGAs' 19 to 34%. In HSE06, Mo in In₂O₃ got no mass, and counts as a miss. P in Ge was within 1%, Sn in In₂O₃ about 10% too light, C in GaAs 45% too heavy, and Nb in SrTiO₃ 65% too light. Two labs' masses for Al in ZnO themselves differ by a factor of 1.8. The rise of the absorption edge, or of the Fermi level over the valence edge, missed our check: for 10 donors in oxides and GaN, HSE06's was always above the measured one, by a median of 0.24 eV, or 82%, and the meta-GGAs' by 0.23 to 0.29 eV. It had the right order in 39 of the 41 pairs of one lab's samples that differ by over 0.05 eV. The gap's narrowing by carriers missed our check: for Si in β-Ga₂O₃ and Zn in GaAs, HSE06 gave only about 12% of that inferred from measurements, and the meta-GGAs about 5%. Which of a dopant's carriers are bound, and its own levels, weren't checked against measurements, and one dopant in a cell can't be a mixture of charge states. Mo on 6.25% of In₂O₃'s In sites has no free electrons here in HSE06, though measured Mo-doped films have 2 to 5×10²⁰ cm⁻³. In our tests on F in ZnO and Al in Si, a cutoff of 620 eV with finer grids moved the meta-GGAs' change of gap, Fermi level and mass by at most 1%. For Al in 54 atoms of Si, a finer k-mesh moved HSE06's by 3%, 1% and under 1%. The array's shape matters. For 147 dopants in two shapes of cell, scaled to one concentration, r²SCAN's change of gap differed by a median of 0.012 eV (28% of it), and for one in ten by over 0.04 eV, or more than its own size. Between two shapes of cell, for 120 donors and acceptors in r²SCAN, the dopant's effect on the Fermi level differed by a median of 0.006 eV (2% of its depth), and for one in ten by over 0.04 eV (9%). Its effect on the mass differed by under 4% of the mass for nine in ten. ", "r²SCAN, a meta-GGA": {"k_mesh": "3×3×3, through Γ", "spin": "It was started with a moment, and the array's moments are all parallel. An edge's level is the two spins' mean.", "outcome": "States that aren't host-like lie at the Fermi level and pin it, so each dopant gives about 0.16 free electrons to the host's conduction band, or 8.9×10¹⁹ cm⁻³. That is our estimate of what the band holds once it has one Fermi level with those states, whose own levels are held fixed. The run's coarse k-mesh counts 0.08. It's more sensitive still to the dopant's bonds, which are r²SCAN's in every method. ", "moment_bohr_magnetons": {"cell": 0.93, "in_the_dopant's_sphere": 0.5, "in_its_neighbours'": -0.04}, "gap_change_eV": 0.19, "conduction_edge": {"shift_eV": 0.09, "weight_kept_percent": 94, "on_the_dopant_percent": 0.4, "minority_spin_over_majority_eV": 0.01}, "valence_edge": {"shift_eV": -0.1, "weight_kept_percent": 92, "on_the_dopant_percent": 2.4, "minority_spin_over_majority_eV": 0.008}, "free_electrons": {"with_the_dopant": {"fermi_level_above_the_conduction_edge_eV": 0.85, "fermi_level_above_the_valence_edge_eV": 1.168, "absorption_edge's_rise_eV": 1.069}, "undoped_with_rigid_bands": {"fermi_level_above_the_conduction_edge_eV": 0.906, "absorption_edge's_rise_eV": 0.939, "optical_mass_in_electron_masses": 0.165, "unscreened_plasma_energy_eV": 0.863, "states_at_the_fermi_level_per_eV_cm3": 3.1e+20}, "rigid_bands'_change_with_spin_orbit_coupling": {"fermi_level's_depth_eV": 0.005, "optical_mass_percent": 1}}, "conduction_band_at_the_level_that_one_electron_for_each_dopant_would_reach": {"slope_over_the_undoped_band's": 0.85, "at_each_pair_of_k_points": [0.85, 0.86, 0.86, 0.85], "with_only_the_seven_nearest_put_down_to_the_array": 0.83, "with_the_array's_own_slowing": 0.8, "weight_kept_percent": 78, "on_the_dopant_percent": 5.4, "mostly_in_its_shell": "d", "on_the_replaced_atom_when_undoped_percent": 2.0}, "scattering_potential_for_electrons_eV_ang3": 120.0, "dopant's_own_levels": [{"shell": "d", "lies": "in the conduction band", "spin": "majority", "mean_eV": 1.11, "range_eV": [1.07, 1.18], "filled_percent": 92, "on_the_dopant_percent": 65}, {"shell": "d", "lies": "in the conduction band", "spin": "majority", "mean_eV": 1.47, "range_eV": [1.42, 1.55], "filled_percent": 0, "on_the_dopant_percent": 59}, {"shell": "d", "lies": "in the conduction band", "spin": "minority", "mean_eV": 1.94, "range_eV": [1.64, 2.31], "filled_percent": 0, "on_the_dopant_percent": 38}], "energies_looked_at_eV": [-1.1, 3.0], "notes": ["The sampled k-points lie too far beyond this Fermi surface to give a mass with the dopant."]}, "TASK, a meta-GGA made for band gaps": {"k_mesh": "3×3×3, through Γ", "spin": "It was started with a moment, and the array's moments are all parallel. An edge's level is the two spins' mean.", "outcome": "States that aren't host-like lie at the Fermi level and pin it, so each dopant gives about 0.05 free electrons to the host's conduction band, or 2.8×10¹⁹ cm⁻³. That is our estimate of what the band holds once it has one Fermi level with those states, whose own levels are held fixed. The run's coarse k-mesh counts 0.07. It's more sensitive still to the dopant's bonds, which are r²SCAN's in every method. ", "moment_bohr_magnetons": {"cell": 0.93, "in_the_dopant's_sphere": 0.59, "in_its_neighbours'": -0.09}, "gap_change_eV": 0.189, "conduction_edge": {"shift_eV": 0.091, "weight_kept_percent": 94, "on_the_dopant_percent": 0.4, "minority_spin_over_majority_eV": 0.018}, "valence_edge": {"shift_eV": -0.098, "weight_kept_percent": 93, "on_the_dopant_percent": 2.0, "minority_spin_over_majority_eV": 0.013}, "free_electrons": {"with_the_dopant": {"fermi_level_above_the_conduction_edge_eV": 0.451, "fermi_level_above_the_valence_edge_eV": 1.295, "absorption_edge's_rise_eV": 0.65}, "undoped_with_rigid_bands": {"fermi_level_above_the_conduction_edge_eV": 0.484, "absorption_edge's_rise_eV": 0.501, "optical_mass_in_electron_masses": 0.103, "unscreened_plasma_energy_eV": 0.609, "states_at_the_fermi_level_per_eV_cm3": 1.4e+20}}, "conduction_band_at_the_level_that_one_electron_for_each_dopant_would_reach": {"slope_over_the_undoped_band's": 0.88, "at_each_pair_of_k_points": [0.87, 0.88, 0.88], "with_only_the_seven_nearest_put_down_to_the_array": 0.86, "with_the_array's_own_slowing": 0.84, "weight_kept_percent": 81, "on_the_dopant_percent": 4.8, "mostly_in_its_shell": "d", "on_the_replaced_atom_when_undoped_percent": 1.8}, "scattering_potential_for_electrons_eV_ang3": 130.0, "dopant's_own_levels": [{"shell": "d", "lies": "in the conduction band", "spin": "majority", "mean_eV": 1.21, "range_eV": [1.18, 1.27], "filled_percent": 92, "on_the_dopant_percent": 69}, {"shell": "d", "lies": "in the conduction band", "spin": "majority", "mean_eV": 1.85, "range_eV": [1.79, 1.9], "filled_percent": 0, "on_the_dopant_percent": 63}, {"shell": "d", "lies": "in the conduction band", "spin": "minority", "mean_eV": 2.5, "range_eV": [2.17, 3.02], "filled_percent": 0, "on_the_dopant_percent": 40}, {"shell": "d", "lies": "in the conduction band", "spin": "majority", "mean_eV": 2.64, "range_eV": [2.53, 2.86], "filled_percent": 0, "on_the_dopant_percent": 32}], "energies_looked_at_eV": [-1.1, 3.5], "notes": ["At some of the sampled k-points the unfolded band isn't well defined, and the values rest on the others.", "The sampled k-points lie too far beyond this Fermi surface to give a mass with the dopant."]}, "LAK, a meta-GGA made for gaps and bonding": {"k_mesh": "3×3×3, through Γ", "spin": "It was started with a moment, and the array's moments are all parallel. An edge's level is the two spins' mean.", "outcome": "States that aren't host-like lie at the Fermi level and pin it, so each dopant gives about 0.03 free electrons to the host's conduction band, or 1.7×10¹⁹ cm⁻³. That is our estimate of what the band holds once it has one Fermi level with those states, whose own levels are held fixed. The run's coarse k-mesh counts 0.07. It's more sensitive still to the dopant's bonds, which are r²SCAN's in every method. ", "moment_bohr_magnetons": {"cell": 0.93, "in_the_dopant's_sphere": 0.54, "in_its_neighbours'": -0.06}, "gap_change_eV": 0.173, "conduction_edge": {"shift_eV": 0.079, "weight_kept_percent": 95, "on_the_dopant_percent": 0.5, "minority_spin_over_majority_eV": 0.01}, "valence_edge": {"shift_eV": -0.095, "weight_kept_percent": 93, "on_the_dopant_percent": 2.2, "minority_spin_over_majority_eV": 0.006}, "free_electrons": {"with_the_dopant": {"fermi_level_above_the_conduction_edge_eV": 0.37, "fermi_level_above_the_valence_edge_eV": 1.131, "absorption_edge's_rise_eV": 0.55}, "undoped_with_rigid_bands": {"fermi_level_above_the_conduction_edge_eV": 0.37, "absorption_edge's_rise_eV": 0.38, "optical_mass_in_electron_masses": 0.0918, "unscreened_plasma_energy_eV": 0.5, "states_at_the_fermi_level_per_eV_cm3": 9.9e+19}}, "scattering_potential_for_electrons_eV_ang3": 120.0, "dopant's_own_levels": [{"shell": "d", "lies": "in the conduction band", "spin": "majority", "mean_eV": 1.07, "range_eV": [1.02, 1.12], "filled_percent": 92, "on_the_dopant_percent": 69}, {"shell": "d", "lies": "in the conduction band", "spin": "majority", "mean_eV": 1.65, "range_eV": [1.61, 1.73], "filled_percent": 0, "on_the_dopant_percent": 62}, {"shell": "d", "lies": "in the conduction band", "spin": "minority", "mean_eV": 2.16, "range_eV": [1.85, 2.55], "filled_percent": 0, "on_the_dopant_percent": 41}, {"shell": "d", "lies": "in the conduction band", "spin": "majority", "mean_eV": 2.27, "range_eV": [2.03, 2.4], "filled_percent": 0, "on_the_dopant_percent": 27}], "energies_looked_at_eV": [-1.0, 3.3], "notes": ["We couldn't follow the unfolded band at the sampled k-points, where the dopant mixes strongly with it or another band crosses it, so it's given no mass, and its Fermi level takes the host's band as rigid beyond the edge."]}, "no_result": {"HSE06": "It wasn't run in this cell."}}, "run_times": ["PBEsol relaxation of a doped cell in VASP, 6 runs (64 atoms): 245 to 947 s each on 16 vCPUs (AMD EPYC, Intel Xeon).", "r²SCAN relaxation of a doped cell in VASP, 5 runs (64 atoms): 419 to 3,475 s each on 32 vCPUs (AMD EPYC, Intel Xeon).", "r²SCAN bands of the doped cell in VASP (64 atoms): 1,226 s on 32 vCPUs (Intel Xeon).", "r²SCAN bands of the undoped cell in VASP (64 atoms): 592 s on 32 vCPUs (AMD EPYC).", "TASK bands of the doped cell in VASP (64 atoms): 1,203 s on 32 vCPUs (AMD EPYC).", "TASK bands of the undoped cell in VASP (64 atoms): 578 s on 32 vCPUs (Intel Xeon).", "LAK bands of the doped cell in VASP (64 atoms): 1,560 s on 32 vCPUs (Intel Xeon).", "LAK bands of the undoped cell in VASP (64 atoms): 527 s on 32 vCPUs (Intel Xeon).", "a cell's stress in VASP, with no result, 2 runs: 4,023 to 4,898 s each on 32 vCPUs (AMD EPYC).", "r²SCAN stress of the undoped cell in VASP (64 atoms): 476 s on 32 vCPUs (AMD EPYC)."]}